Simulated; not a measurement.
{"formula": "Fe13Co2", "space_group": "C2/m", "property": "electric field gradients and quadrupole couplings", "method": {"name": "r²SCAN", "program": "dft", "known_error": "In our tests on 74 crystals, none a known magnet or with a U, 83 quadrupole couplings lay typically 10% from the measured ones, but small ones can be far off, and in four salts with nearly degenerate d orbitals Fe's Mössbauer splittings were mostly 1.6 to 3 times too large."}, "notes": ["The gradients are for atoms at rest. Vzz is the tensor's principal value of largest size. A coupling is the size of eQVzz/h, for the isotope's tabulated quadrupole moment Q (Stone, IAEA, INDC(NDS)-0833, 2021). A site's number counts its element's sites in the structure's order.", "The gradients are those of the magnetic state, whose order, uneven filling of the orbitals or slight distortion can give a site a gradient or an asymmetry that the structure's symmetry forbids. Where it makes a site's atoms differ, the largest is given. An NQR line leaves out the hyperfine field of that order, which would split it.", "The remaining notes are on the crystal's structure and ground state.", "r²SCAN puts the magnetic metals Cr, Fe and Co too low in energy beside many of their compounds, so one that has been made can seem unstable, most of all where that element is among its competing phases.", "r²SCAN can give a metal moments that are too large, or that the real one lacks, and can choose the wrong order."], "caution": "Some of these results are doubtful; see the notes after them.", "values": {"sites": {"Fe1": {"Vzz_1e21_V_per_m2": 1.79, "asymmetry": 0.14}, "Fe2": {"Vzz_1e21_V_per_m2": 1.15, "asymmetry": 0.64}, "Fe3": {"Vzz_1e21_V_per_m2": -0.17, "asymmetry": 0.68}, "Fe4": {"Vzz_1e21_V_per_m2": -1.26, "asymmetry": 0.31}, "Fe5": {"Vzz_1e21_V_per_m2": -1.06, "asymmetry": 0.04}, "Fe6": {"Vzz_1e21_V_per_m2": 1.12, "asymmetry": 0.02}, "Fe7": {"Vzz_1e21_V_per_m2": -0.52, "asymmetry": 0.63}, "Co": {"Vzz_1e21_V_per_m2": 0.2, "asymmetry": 0.94, "Vzz_axis": "at 57° to its shortest bond (to Fe)", "isotope": "59Co", "quadrupole_coupling_size_MHz": 2.0, "highest_NQR_line_MHz": 0.387}}}, "structure": {"cell": {"a": 12.072, "b": 4.029, "c": 7.426, "beta": 105.92}, "sites": [["Fe", "2a", 0, 0, 0], ["Fe", "4i", 0.0681, 0, 0.3991], ["Fe", "4i", 0.1313, 0, 0.7981], ["Fe", "4i", 0.2677, 0, 0.6049], ["Fe", "4i", 0.3318, 0, 0.999], ["Fe", "4i", 0.3981, 0, 0.3991], ["Fe", "4i", 0.469, 0, 0.8014], ["Co", "4i", 0.1998, 0, 0.1993]], "relaxed_in": "r²SCAN", "starting_structure": "a calculated one from the Alexandria database"}, "ground_state": {"method": "r²SCAN", "program": "dft", "energy_above_hull_meV_per_atom": 7, "magnetic_order": "ferromagnetic"}, "notes_on_the_results": {"notes": ["At Co, a coarser mesh of k-points changes the gradient by 8%.", "By Löwdin's projections, Co's d orbitals hold 7.77 electrons, and dxy + dx²−y² − (dxz + dyz)/2 − dz² is 0.00, with z along the axis of Vzz. These counts move charge from anions to cations, so they compare only between sites with like neighbours, and to about 0.03 electron. A positive imbalance makes Vzz more positive, but uneven p orbitals, which aren't counted, often outweigh it.", "At Fe1, Fe2, Fe3, Fe4, Fe5, Fe6 and Fe7, a coarser mesh of k-points may change the gradient by up to a quarter, or by 0.04 × 10²¹ V/m² where it is small.", "Where the asymmetry is near 1, Vzz's sign and axis say little."]}, "run_times": {"this_property": ["r²SCAN single point with electric field gradients, 2 runs (15 atoms, spin-polarised): 1.7 min (576 k-points) and 4.0 min (1,152 k-points) on 16 vCPUs (AMD EPYC).", "r²SCAN single point (15 atoms, 576 k-points, spin-polarised): 2.5 min on 16 vCPUs (AMD EPYC).", "Together these used 2.2 vCPU-hours."]}}